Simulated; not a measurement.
{"formula": "Ti2Cu", "space_group": "I4/mmm", "property": "core-level shift in X-ray photoemission", "of": {"line": "Ti 2p", "reference": "titanium, in space group 194"}, "method": {"name": "r²SCAN without spin–orbit coupling, with a core electron lifted to the Fermi level on one atom in a supercell of 27 atoms, and the valence electrons relaxed (ΔSCF). Our own script subtracts the reference crystal's result", "program": "VASP 6.6.1", "known_error": "In our tests on 43 lines of metals it missed the measured shifts by 0.3 eV on average, and Pd's and Pt's in intermetallics were about 0.6 too high."}, "notes": ["A positive shift is a higher binding energy than the reference's. The initial-state part is from the level's depth in the ground state, and the screening part is positive where the hole is screened less well than in the reference. Satellites, vibrations and surfaces are left out.", "The level's depth is from the crystal's own cell, and the screening part from two runs of the supercell with the same settings, with the hole and without. There the hole's atom is a species of its own, and the others may have softer PAW files.", "The reference was calculated at its measured structure."], "values": {"binding_energy_from_the_fermi_level_eV": 453.87, "binding_energy_shift_eV": 0.07, "initial_state_part_eV": -0.01, "screening_part_eV": 0.08, "counted_from": "the Fermi level", "reference_counted_from": "the Fermi level"}, "structure": {"cell": {"a": 2.922, "c": 10.681}, "sites": [["Ti", "4e", 0, 0, 0.3387], ["Cu", "2a", 0, 0, 0]], "relaxed_in": "r²SCAN", "starting_structure": "a calculated one from the Materials Project"}, "ground_state": {"method": "r²SCAN", "program": "our DFT code", "energy_above_hull_meV_per_atom": 0, "magnetic_order": "none"}, "run_times": {"this_property": ["VASP, r²SCAN ground state with its core levels, 2 runs: 34 s (3 atoms, 4,608 k-points) and 37 s (2 atoms, 6,776 k-points) on 16 vCPUs (AMD EPYC).", "VASP, r²SCAN ΔSCF core-level binding energy from a ground state and a core-hole run, 2 runs: 7.3 min (27 atoms, 75 k-points) and 8.3 min (36 atoms, 4×4×4 k-mesh) on 16 vCPUs (AMD EPYC).", "Together these used 4.5 vCPU-hours.", "Its runs, timed or not, include those on its reference."]}}